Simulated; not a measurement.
{"formula": "CaFeO2I", "space_group": "C2/m", "property": "relaxed structure and formation energy", "method": {"name": "r²SCAN+U (U = 2.5 eV on Fe)", "program": "dft", "known_error": "On oxides and halides with a U in our tests, it missed measured formation enthalpies by 0.03 eV per atom and volumes by 1% on average. Its competing phases and elements may have used any of our builds. Put on one zero, their energies agreed within 0.13 meV per atom in nine of ten, but about one magnetic run in fifty ended in another state."}, "notes": ["The values with spin–orbit coupling rest on a further run, with no atom moved and the spins started along c. All the others leave it out.", "The hull is built from a list of measured and predicted phases of these elements, in the same method. Most of those were relaxed by a learned potential and then loosely by DFT, which in a few left the potential's cell as it was.", "The energies of the metals with a U, and of O₂, F₂ and Cl₂, each have a shift that is fitted to measured formation enthalpies.", "A label such as O1 counts that element's sites, in the structure's order.", "Our list of phases has no other structure of this formula, so none was compared.", "Its gap is called direct or indirect in the zone of the magnetic cell, which is twice as large as the crystal's primitive cell and folds its bands.", "In our tests on oxides, the gap in r²SCAN with a U missed measured ones by 0.5 eV on average, and was about as often too wide as too narrow.", "r²SCAN+U can choose the wrong magnetic order, or give one to a crystal that really has none."], "caution": "Some of these results are doubtful; see the notes after them.", "values": {"formation_energy_eV_per_atom": -2.067, "energy_above_hull_meV_per_atom": 28, "band_gap_eV": 1.7, "gap_is_direct": false, "least_direct_gap_eV": 1.78, "density_g_per_cm3": 3.98, "volume_Å3_per_atom": 21.24, "magnetic_order": "antiferromagnetic", "kind_of_order_is_decided_in_this_method": true, "net_moment_μB_per_formula_unit": 0.0, "formation_energy_with_spin_orbit_eV_per_atom": -2.061, "band_gap_with_spin_orbit_eV": 1.62, "dimensions_of_bonding": 2, "is_polar": false, "nearest_neighbours_Å": {"Fe–O": 1.89, "Ca–O": 2.3, "Ca–I": 3.18}, "neighbours": {"Ca": "3 O (2 at 2.30 and 1 at 2.37 Å) and 3 I at 3.18 Å", "Fe": "5 O at 1.89 to 2.04 Å [distorted FeO₅ square pyramid]", "O1": "3 Fe (1 at 1.96 and 2 at 2.04 Å) and 1 Ca at 2.37 Å", "O2": "2 Fe at 1.89 and 1.99 Å (90° apart) and 2 Ca at 2.30 Å", "I": "3 Ca at 3.18 Å"}, "shortest_distances_of_other_pairs_Å": {"Fe–Fe": 2.76, "Ca–Fe": 3.26, "Ca–Ca": 3.96}, "lowest_mixture_of_other_formulas": [{"formula": "CaFe2O4", "space_group": "Pnma", "share_of_atoms": 0.7, "formation_energy_eV_per_atom": -2.192, "structure_is_from": "the Materials Project"}, {"formula": "CaI2", "space_group": "P-3m1", "share_of_atoms": 0.3, "formation_energy_eV_per_atom": -1.866, "structure_is_from": "the Materials Project"}], "energy_above_that_mixture_meV_per_atom": 28}, "structure": {"cell": {"a": 9.971, "b": 3.955, "c": 10.973, "beta": 100.94}, "sites": [["Ca", "4i", 0.0919, 0, 0.2239], ["Fe", "4i", 0.3618, 0, 0.0001], ["O", "4i", 0.1769, 0, 0.036], ["O", "4i", 0.4802, 0, 0.8731], ["I", "4i", 0.1712, 0, 0.6522]], "relaxed_in": "r²SCAN+U (U = 2.5 eV on Fe)", "before_relaxation": {"source": "a calculated one from the Open Quantum Materials Database", "space_group": "C2/m", "cell": {"a": 10.471, "b": 3.92, "c": 9.322, "beta": 103.13}, "sites": [["Ca", "4i", 0.0988, 0, 0.2617], ["Fe", "4i", 0.3609, 0, 0.0019], ["O", "4i", 0.183, 0, 0.0478], ["O", "4i", 0.4777, 0, 0.853], ["I", "4i", 0.1622, 0, 0.6308]]}}, "notes_on_the_results": {"notes": ["DFT reaches this structure both by itself and after a learned potential has taken the relaxation's first steps. No distortion of lower symmetry was looked for, except any that an order of spins or orbitals brings, so the crystal may be unstable against one.", "The crystal's relaxation moved far from the starting structure.", "Through its 3 O and 3 I, Ca shares edges with 2 Ca and 2 Fe, and corners with 4 Ca (Ca–I–Ca 115°) and 3 Fe. Through its 5 O, Fe shares edges with 2 Ca and 3 Fe, and corners with 3 Ca and 2 Fe (Fe–O–Fe 152°).", "The strongest bonds, judged by their lengths, form layers, and the shortest contact between those is I–I at 4.30 Å.", "The formation energy is relative to fcc Ca, Fe's fitted energy, O₂'s fitted energy and solid I₂.", "Occupations of the d shells' natural orbitals, out of 1 for each spin, with U = 2.5 eV on Fe: Fe, majority 1.00 × 2, 0.99 × 3 and minority 0.28, 0.23, 0.14, 0.13, 0.08."]}, "run_times": {"relaxation_and_ground_state": ["The learned potential PET-OMat, first guess at the structure, which DFT may not use (10 atoms): 12 s on 4 vCPUs (AMD EPYC).", "r²SCAN+U single point, 15 runs: from 7 s (10 atoms, 48 k-points, light settings) to 28 s (20 atoms, 24 k-points, spin-polarised, light settings) on 4 vCPUs, summing to 3.4 min.", "r²SCAN+U single point, 12 runs (spin-polarised, light settings): from 10 s (40 atoms, 15 k-points) to 33 s (20 atoms, 90 k-points) on 16 vCPUs, summing to 3.0 min.", "r²SCAN+U relaxation, 5 runs (spin-polarised): from 14 s (10 atoms, 36 k-points, 7 steps) to 48 s (20 atoms, 105 k-points, 2 steps) on 16 vCPUs (Intel Xeon), summing to 2.4 min.", "r²SCAN+U relaxation (10 atoms, 30 k-points, spin-polarised, 2 steps): 9 s on 4 vCPUs (AMD EPYC).", "r²SCAN+U single point with band energies, 3 runs (20 atoms, spin-polarised): from 11 s (16 k-points, bands at 12 k-points) to 1.8 min (105 k-points, bands at 109 k-points) on 16 vCPUs (Intel Xeon), summing to 3.6 min.", "r²SCAN+U+SOC single point with band energies (20 atoms, 16 k-points, bands at 12 k-points): 21 s on 16 vCPUs (AMD EPYC).", "Together these used 2.7 vCPU-hours."]}}